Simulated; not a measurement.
{"formula": "RhF3", "space_group": "R-3c", "property": "orbital make-up of the electronic states", "method": {"name": "r²SCAN, with Löwdin's projections of the states", "program": "our DFT code", "known_error": "In our tests on 61 crystals, our DFT code and VASP agreed within 0.05 eV on a centre and 1 point on a share nine times in ten, but another choice of orbitals often changes a share by 10 to 60% of itself, and typically moves a centre by 0.1 eV, or by 0.3 for an early metal's d and 0.7 for a metal's p."}, "notes": ["Our DFT code projects the states on free atoms' orbitals, made orthogonal by Löwdin's method, and our own script averages over energy, so counts and shares are approximate.", "A shell's centre is the mean energy of the middle 80% of its filled states, over all its element's atoms, and its marks are the means around their 10% and 90% points. Its count includes its share of the bonds, so a formally empty shell has one too.", "What a shell has below the lowest energy that is counted, as in the 2s bands of N, O and F, is left out, so its count can be short.", "Energies are from the valence-band top, and states are counted down to −12 eV. A shell may have gaps between its marks, so its centre is a mean and needn't be a level. Weight in a distant band can pull a mark far out, and the centre too.", "The shares of the highest filled and the lowest empty state are means over any states that are degenerate with them. Those within 0.3 eV can differ, since a flatter band nearby can outweigh that state.", "The rest of the states lies in shells that aren't named, such as most elements' outer s, or in no orbital, as between the atoms. Most metals' empty p shells aren't projected on, so their neighbours' counts and shares take in part of that weight.", "The remaining notes are on the crystal's structure and ground state.", "In our tests on compounds of Rh, Ir, Pd, Pt or Au with oxygen or a halogen, the gap in r²SCAN was typically 30 to 50% narrower than HSE06's, which may itself be too wide."], "values": {"filled_shells": {"Rh 4d": {"electrons_per_atom": 7.0, "centre_eV": -2.25, "lower_mark_eV": -6.9, "upper_mark_eV": -0.3}, "F 2p": {"electrons_per_atom": 5.5, "centre_eV": -5.02, "lower_mark_eV": -7.0, "upper_mark_eV": -2.8}}, "shares_within_0.3_eV_of_the_valence_band_top_percent": {"Rh 4d": 70, "F 2p": 28, "the rest": 2}, "shares_within_0.3_eV_of_the_conduction_band_bottom_percent": {"Rh 4d": 72, "F 2p": 22, "the rest": 6}, "shares_of_the_highest_filled_state_percent": {"Rh 4d": 69, "F 2p": 29, "the rest": 2}, "shares_of_the_lowest_empty_state_percent": {"Rh 4d": 73, "F 2p": 21, "the rest": 6}}, "structure": {"cell": {"a": 4.883, "c": 13.605}, "sites": [["Rh", "6b", 0, 0, 0], ["F", "18e", 0.3343, 0, 0.25]], "relaxed_in": "r²SCAN", "starting_structure": "a measured one from the Crystallography Open Database"}, "ground_state": {"method": "r²SCAN", "program": "our DFT code", "energy_above_hull_meV_per_atom": 0, "magnetic_order": "none"}, "run_times": {"this_property": ["Our DFT code, r²SCAN single point with density of states (8 atoms, 6×6×6 k-mesh, 14×14×14 k-mesh for the density of states): 9 s on 16 vCPUs (Intel Xeon)."]}}